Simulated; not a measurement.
{"title": "H• breaking the last Ge–Ge back bond of (*Ge)GeCl₃, on Ge(111), with one H on each top Ge atom", "sort": "a radical's attack on the last back bond", "process": "chemical etching, by neutral molecules or atoms in a vacuum, with no ions, light or solvent", "equation": "(*Ge)GeCl₃ + H(g) → *Ge• + GeHCl₃(g)", "notation": "A star marks an atom that is bound to the rest of the solid, a dot a dangling bond, and (g) one molecule or atom in the gas.", "surface": "Ge(111), with one H on each top Ge atom. In place of one H, a further Ge atom with Cl, Cl and Cl was bound to the surface.", "molecules": ["H, hydrogen atom"], "series": [{"series": "A radical breaks one of a surface atom's bonds (the surface: Ge(111), with one H on each top Ge atom; the site: 1; the bond: to *Ge (a back bond); the atom's end groups: Cl₃; the atom's bonds to the solid: 1; the atom that the radical attacks: the reacting one; the added atom: Ge)", "what_changes": "the etchant", "here": "H"}, {"series": "A radical breaks one of a surface atom's bonds (the etchant: H; the surface: Ge(111), with one H on each top Ge atom; the site: 1; the bond: to *Ge (a back bond); the atom's bonds to the solid: 1; the atom that the radical attacks: the reacting one; the added atom: Ge)", "what_changes": "the atom's end groups", "here": "Cl₃"}], "method": {"slab": "The slab was cut from the bulk crystal, with 3 bilayers and an H-capped back. The lowest bilayer and its H are held. For this record DFT relaxed all but the 27 held atoms of the slab's 75 (Ge₅₅H₁₇Cl₃), in a periodic cell of 12.00 by 12.00 Å at 120° (1.25 nm²) that is 27.5 Å high.", "dft": "Plane-wave PAW DFT, with a cutoff of 510 eV (around which the plane waves fade out), a 2×2 mesh of k-points shifted from Γ by 0.5 and 0.5 of a step, Gaussian smearing of 0.01 eV and a dipole correction. Each gas is one molecule in a box, at the same cutoff. Structures were converged on r²SCAN+rVV10's own forces, to 0.03 eV/Å unless a doubt says otherwise, by our optimiser, in which a learned potential only chooses the next point. Each energy is then a single point with a search for lower electronic states, magnetic ones included. The values in HSE06-D3(BJ), rev-vdW-DF2 and RPBE are such single points on r²SCAN+rVV10's structures, and not those methods' own minima or saddles. RPBE has no dispersion term, so can put a state that dispersion binds, as it does a large adsorbed molecule, far too high.", "search": "Paths were searched with the potential PET-MAD (PET-MAD-S 1.6, learned from r²SCAN without spin), with D3(BJ) added. From 1 choice of reacting atoms it relaxed 80 poses with the bonds half made, tried to climb from 1 of them to saddles, and drove the bonds from 10 other starts, and found 10 paths, repeats included. 2 of the lowest paths were then tried in DFT. The record gives one that runs downhill from the gas if there is one, and otherwise the lowest, preferring those without side reactions. Each saddle has a negative curvature in DFT, and was followed down on both sides. A lower path, or another reaction altogether, may exist. Any barrier between the gas and the path's start wasn't searched for in DFT. Beside those counts, a second search from 21 new starts, with another learned potential, offered DFT one further path. The path that is given came from it. Paths that begin after some other reaction were refused. The lowest product was also sought by a second search, from new starts. In a further try DFT led the etchant to the bond along 5 open lines, which PET-MAD had helped to choose. On a line, one of the etchant's atoms was held near points 0.2 Å apart while the rest relaxed roughly, and was then let go. Saddles were sought freely from the humps of any line that ended as asked. Of 5 starts, 1 gave the step's new bonds with no other change, and 4 took the etchant to another atom or bond. That gave no sound path that is over 0.1 eV lower.", "clusters": "A value “on a cluster” is the slab's in HSE06-D3(BJ), plus the named method's less HSE06-D3(BJ)'s on H10Cl3Ge5, which is cut from each structure around the reacting atoms, with H on its 9 cut bonds. A gas is its own cluster. Those runs are the DFT code's, all-electron and scalar-relativistic, with the functionals in x2c-TZVPPall with added diffuse functions, and with no counterpoise correction. CCSD(T) is on restricted Hartree–Fock orbitals, with a frozen core and frozen natural orbitals, in x2c-TZVPPall, and MP2 adds the step to x2c-QZVPPall with diffuse functions, without extrapolating. Whatever the cluster leaves out, such as most of a molecule's binding by dispersion, stays the hybrid's. As a test of the cut, the change from r²SCAN+rVV10 to HSE06-D3(BJ) in the barrier differs by 0.02 eV between cluster and slab, or 6% of that value. The lowest product has a cluster of its own, around its reacting atoms and any other changed bonds, which is cut from the surface before the step too. No test of that cut is given.", "zero_point_terms": "They are harmonic, from the vibrations of 9 atoms at and around the reacting bonds, with all the others held.", "warnings": "The optimiser's points go through the program's interface for dynamics, which can warn of a trajectory's energy whenever the search jumps to an unrelated structure. A real change of electronic state at a given structure shows against its single point, and is then listed as a doubt."}, "known_errors": ["For five abstractions of H from silanes and germane by H or Br atoms in the gas, whose measured activation energies are 0.03 to 0.22 eV, r²SCAN+rVV10 and HSE06-D3(BJ) gave no barrier, and CCSD(T) on r²SCAN+rVV10's paths was 67% too low, so all missed our mark. The highest step of one atom's removal didn't predict the measured activation energies of eight whole etches of Si and SiO₂, and missed our mark. Three of those, all by halogens or their atoms, had a stage for which no path to a stable product was found, and the other five were off by 0.8 eV on average (about 80%).", "In a random 44 steps with a whole barrier, a harder search from another seed moved that by a mean 0.04 eV (3%), and lowered no highest saddle by over 0.05 eV, but in two it found only a barrier 0.3 or 0.5 eV (5 or 48%) higher. Of eight with a partial or stray path, it lowered one by 1.05 eV (75% of those barriers' mean). Of 11 with no barrier, it gave a saddle in one. ", "Energies are electronic ones, extrapolated to no smearing, with no zero-point, thermal or entropy terms and no spin–orbit coupling. They hold for this slab and coverage, and the slab's size wasn't varied for this case.", "A radical's barrier depends on the side from which it comes, and even a harder search can miss the best side. "], "doubts": ["Semilocal DFT spreads an unpaired electron too widely, which usually lowers a radical's barriers, and can remove them.", "Some of these results are doubtful; see the notes after them."], "reacting_bonds": {"mechanism_searched": "The radical binds to the reacting Ge atom, and the bond parts. An attack on the bond's other atom is another step.", "site_and_mechanism": "directly", "bonds_to_form": ["Ge72–H76"], "bonds_to_break": ["Ge72–Ge46"]}, "outcome": "Two saddles were found on the path. The step's largest rise is from intermediate 2 to the products apart.", "values": [{"quantity": "barrier", "definition": "The energy of saddle 1 less that of the path's start. It's the path's largest rise from a minimum to a later saddle. That minimum lies above the reactants apart in ωB97M-V on a cluster, so there the rise from the gas is larger. Each method takes its own largest such value, among the sound states that it calculated, so in rev-vdW-DF2 it's from intermediate 2 to saddle 2.", "eV": {"r²SCAN+rVV10": 0.27, "CCSD(T) on a cluster": 0.6, "HSE06-D3(BJ)": 0.41, "rev-vdW-DF2": 0.12, "RPBE": 0.29, "ωB97M-V on a cluster": 0.53}, "agreement": "The slab's 3 methods with dispersion span 0.29 eV, or 107% of r²SCAN+rVV10's value.", "zero_point_term_to_add_eV": {"r²SCAN+rVV10": 0.03}}, {"quantity": "saddle's energy from the gas", "definition": "The energy of saddle 1 less that of the reactants apart. It's negative where the saddle lies below the gas's level.", "eV": {"r²SCAN+rVV10": 0.22, "CCSD(T) on a cluster": 0.6, "HSE06-D3(BJ)": 0.4, "rev-vdW-DF2": 0.04, "RPBE": 0.36, "ωB97M-V on a cluster": 0.57}, "agreement": "The slab's 3 methods with dispersion agree on the sign, and span 0.36 eV, or 164% of r²SCAN+rVV10's value. RPBE, without dispersion, has the same sign as r²SCAN+rVV10.", "zero_point_term_to_add_eV": {"r²SCAN+rVV10": 0.05}}, {"quantity": "reverse barrier", "definition": "The energy of saddle 1 less that of intermediate 2. It's the largest such rise on the way back from the path's end. Each method takes its own largest such value, among the sound states that it calculated, so in rev-vdW-DF2 and RPBE it's from the path's end to saddle 1.", "eV": {"r²SCAN+rVV10": 1.13, "CCSD(T) on a cluster": null, "HSE06-D3(BJ)": 0.99, "rev-vdW-DF2": 1.36, "RPBE": 1.84, "ωB97M-V on a cluster": null}, "agreement": "The slab's 3 methods with dispersion span 0.37 eV, or 33% of r²SCAN+rVV10's value.", "zero_point_term_to_add_eV": {"r²SCAN+rVV10": -0.15}}, {"quantity": "largest rise", "definition": "Each method's own largest rise from one state to a later one, between the reactants and the products, among the states that it calculated. In r²SCAN+rVV10 it's from intermediate 2 to the products apart.", "eV": {"r²SCAN+rVV10": 0.32, "CCSD(T) on a cluster": null, "HSE06-D3(BJ)": 0.48, "rev-vdW-DF2": 0.27, "RPBE": 0.36, "ωB97M-V on a cluster": null}, "agreement": "The slab's 3 methods with dispersion span 0.21 eV, or 66% of r²SCAN+rVV10's value.", "zero_point_term_to_add_eV": {"r²SCAN+rVV10": -0.01}}, {"quantity": "adsorption energy", "definition": "The energy of the path's start less that of the reactants apart. It's negative where the gas binds, before it reacts. Only places near the reacting sites were searched.", "eV": {"r²SCAN+rVV10": -0.05, "CCSD(T) on a cluster": 0.0, "HSE06-D3(BJ)": -0.01, "rev-vdW-DF2": -0.04, "RPBE": 0.07, "ωB97M-V on a cluster": 0.05}, "agreement": "The slab's 3 methods with dispersion agree on the sign, and span 0.04 eV. RPBE, without dispersion, has the opposite sign to r²SCAN+rVV10. ωB97M-V on a cluster has the opposite sign to r²SCAN+rVV10.", "zero_point_term_to_add_eV": {"r²SCAN+rVV10": 0.03}}, {"quantity": "reaction energy", "definition": "The energy of the products apart less that of the reactants apart. It's negative where the step releases energy. The surface after was relaxed from this path's end, and may not be in its lowest form.", "eV": {"r²SCAN+rVV10": -0.6, "CCSD(T) on a cluster": null, "HSE06-D3(BJ)": -0.11, "rev-vdW-DF2": -1.05, "RPBE": -1.65, "ωB97M-V on a cluster": null}, "agreement": "The slab's 3 methods with dispersion agree on the sign, and span 0.94 eV, or 157% of r²SCAN+rVV10's value. RPBE, without dispersion, has the same sign as r²SCAN+rVV10.", "zero_point_term_to_add_eV": {"r²SCAN+rVV10": 0.19}}, {"quantity": "reaction energy to the lowest product found", "definition": "The same equation's energy, to the lowest product of a separate search over sites and conformers, which a learned potential proposed and DFT relaxed. No path to that product was calculated. This case's series take this value. Its route or site: directly. In it Ge46 is bonded to Ge40, Ge39 and Ge37. r²SCAN+rVV10 chose that product, and in rev-vdW-DF2 and RPBE the record's other one is lower.", "eV": {"r²SCAN+rVV10": -0.65, "CCSD(T) on a cluster": -0.48, "HSE06-D3(BJ)": -0.35, "rev-vdW-DF2": -0.76, "RPBE": -1.37, "ωB97M-V on a cluster": -0.52}, "agreement": "The slab's 3 methods with dispersion agree on the sign, and span 0.41 eV, or 63% of r²SCAN+rVV10's value. RPBE, without dispersion, has the same sign as r²SCAN+rVV10."}, {"quantity": "reaction energy before anything leaves", "definition": "The energy of the path's end less that of the reactants apart.", "eV": {"r²SCAN+rVV10": -0.87, "CCSD(T) on a cluster": null, "HSE06-D3(BJ)": -0.54, "rev-vdW-DF2": -1.32, "RPBE": -1.47, "ωB97M-V on a cluster": null}, "agreement": "The slab's 3 methods with dispersion agree on the sign, and span 0.78 eV, or 90% of r²SCAN+rVV10's value. RPBE, without dispersion, has the same sign as r²SCAN+rVV10.", "zero_point_term_to_add_eV": {"r²SCAN+rVV10": 0.2}}, {"quantity": "desorption energy of what leaves", "definition": "The energy of the products apart less that of the path's end. It includes the surface's relaxation afterwards, and no barrier to it was searched for.", "eV": {"r²SCAN+rVV10": 0.27, "CCSD(T) on a cluster": null, "HSE06-D3(BJ)": 0.43, "rev-vdW-DF2": 0.27, "RPBE": -0.17, "ωB97M-V on a cluster": null}, "agreement": "The slab's 3 methods with dispersion agree on the sign, and span 0.16 eV, or 59% of r²SCAN+rVV10's value. RPBE, without dispersion, has the opposite sign to r²SCAN+rVV10.", "zero_point_term_to_add_eV": {"r²SCAN+rVV10": -0.01}}], "notes": ["Where two minima follow each other on the path, the saddle between them wasn't located. They can differ in conformation or in bonding.", "In the potential, 10 of the 10 paths that were found reached the product with no saddle.", "CCSD(T) on a cluster gave no energy for intermediate 2, saddle 2, the path's end and the surface after the step. A closed shell or a doublet on the cluster can't stand for the slab's spin.", "ωB97M-V on a cluster gave no energy for intermediate 2, saddle 2, the path's end and the surface after the step. A closed shell or a doublet on the cluster can't stand for the slab's spin."], "states": {"about": "All of these are r²SCAN+rVV10's, unless a key names another method. An atom's number is its place in the cell, and a bonded neighbour is any atom within about 1.3 times the sum of the covalent radii, which at a saddle can be a mere contact. Energies count from the surface before the step, with any arriving gas far away. An imaginary wavenumber is from DFT's curvature along a direction that the optimiser's model gave, so its size is a lower limit. Stiff vibrations are the harmonic ones above 1300 cm⁻¹, of the atoms around the reacting bonds alone. Bader's charges are left out where their basins were doubtful, and on a slab with covalent bonds between like atoms, where their signs can mislead. Löwdin's are on another scale, and are too positive by the electrons that their orbitals miss, as their mean shows. Atoms' moments are Hirshfeld's. A slab's gap and edges are those of the whole thin slab at its k-points, surface states and underside included, so they aren't the material's own. Those points omit Γ, so they can overstate even the slab's gap, and serve only to compare states. Where a molecule has no bound empty level, its LUMO is a state of its box. The dipole is the whole cell's, and is positive where its positive end is on top.", "in_order": [{"state": "the surface before the step", "is": "a minimum", "lengths_Å": {"Ge72–Ge46": 2.44}, "bonded_neighbours_Å": {"Ge46": "Ge72 2.44, Ge39 2.44, Ge40 2.44, Ge37 2.45", "Ge72": "Cl75 2.16, Cl74 2.16, Cl73 2.16, Ge46 2.44"}, "loewdin_charges_e": {"Ge46": 0.0, "Ge72": 0.78, "mean of all atoms": 0.03}, "gap_eV": {"r²SCAN+rVV10": 1.48, "HSE06-D3(BJ)": 1.83}, "band_edges_from_the_vacuum_eV": {"r²SCAN+rVV10": {"highest_filled": -5.34, "lowest_empty": -3.85}, "HSE06-D3(BJ)": {"highest_filled": -5.52, "lowest_empty": -3.69}}, "dipole_e_Å": -0.44}, {"state": "the arriving gas", "is": "an atom of H", "bonded_neighbours_Å": {"H76": "none"}, "loewdin_charges_e": {"H76": 0.0, "mean of all atoms": 0.0}, "moments_muB": {"molecule": 1.0, "H76": 1.0}}, {"state": "the path's start", "is": "a minimum", "energy_eV": -0.05, "lengths_Å": {"Ge72–H76": 3.34, "Ge72–Ge46": 2.44}, "bonded_neighbours_Å": {"Ge46": "Ge72 2.44, Ge39 2.44, Ge40 2.44, Ge37 2.45", "Ge72": "Cl75 2.16, Cl74 2.16, Cl73 2.16, Ge46 2.44", "H76": "none"}, "loewdin_charges_e": {"Ge46": 0.0, "Ge72": 0.77, "H76": -0.01, "mean of all atoms": 0.03}, "moments_muB": {"cell": 1.0, "H76": 0.92}, "gap_eV": {"r²SCAN+rVV10": 1.48, "HSE06-D3(BJ)": 1.82}, "dipole_e_Å": -0.46}, {"state": "intermediate 1", "is": "a minimum", "energy_eV": -0.05, "lengths_Å": {"Ge72–H76": 3.44, "Ge72–Ge46": 2.44}}, {"state": "saddle 1", "is": "a saddle", "energy_eV": 0.22, "lengths_Å": {"Ge72–H76": 1.79, "Ge72–Ge46": 2.46}, "angles_deg": {"Ge46–Ge72–H76": 180}, "imaginary_wavenumber_per_cm": 443, "bonded_neighbours_Å": {"Ge46": "Ge39 2.45, Ge40 2.45, Ge37 2.45, Ge72 2.46", "Ge72": "H76 1.79, Cl74 2.22, Cl75 2.22, Cl73 2.23, Ge46 2.46", "H76": "Ge72 1.79"}, "loewdin_charges_e": {"Ge46": 0.03, "Ge72": 0.69, "H76": 0.1, "mean of all atoms": 0.03}, "moments_muB": {"cell": 0.99, "H76": 0.44, "Cl73": 0.15, "Cl74": 0.14, "Cl75": 0.14}, "gap_eV": {"r²SCAN+rVV10": 0.03, "HSE06-D3(BJ)": 0.34}, "dipole_e_Å": -0.3}, {"state": "intermediate 2", "is": "a minimum", "energy_eV": -0.92, "lengths_Å": {"Ge72–H76": 1.52, "Ge72–Ge46": 2.5}, "stiff_vibrations_per_cm": [2130], "bonded_neighbours_Å": {"Ge46": "Ge37 2.45, Ge40 2.47, Ge39 2.47, Ge72 2.50", "Ge72": "H76 1.52, Cl75 2.29, Cl74 2.29, Cl73 2.30, Ge46 2.50", "H76": "Ge72 1.52"}, "loewdin_charges_e": {"Ge46": 0.08, "Ge72": 0.71, "H76": -0.01, "mean of all atoms": 0.03}, "gap_eV": {"r²SCAN+rVV10": 0.0, "HSE06-D3(BJ)": 0.0}, "dipole_e_Å": -0.91}, {"state": "saddle 2", "is": "a saddle", "energy_eV": -0.68, "lengths_Å": {"Ge72–H76": 1.52, "Ge72–Ge46": 3.08}, "angles_deg": {"Ge46–Ge72–H76": 179}, "imaginary_wavenumber_per_cm": 65, "stiff_vibrations_per_cm": [2153], "bonded_neighbours_Å": {"Ge46": "Ge37 2.48, Ge40 2.50, Ge39 2.50", "Ge72": "H76 1.52, Cl73 2.17, Cl74 2.17, Cl75 2.17", "H76": "Ge72 1.52"}, "loewdin_charges_e": {"Ge46": -0.08, "Ge72": 0.86, "H76": -0.03, "mean of all atoms": 0.03}, "gap_eV": {"r²SCAN+rVV10": 0.0, "HSE06-D3(BJ)": 0.0}, "dipole_e_Å": -0.38}, {"state": "the path's end", "is": "a minimum", "energy_eV": -0.87, "lengths_Å": {"Ge72–H76": 1.52, "Ge72–Ge46": 4.01}, "stiff_vibrations_per_cm": [2188], "bonded_neighbours_Å": {"Ge46": "Ge37 2.49, Ge40 2.51, Ge39 2.51", "Ge72": "H76 1.52, Cl73 2.13, Cl74 2.13, Cl75 2.13", "H76": "Ge72 1.52"}, "loewdin_charges_e": {"Ge46": -0.12, "Ge72": 0.95, "H76": -0.02, "mean of all atoms": 0.03}, "gap_eV": {"r²SCAN+rVV10": 0.0, "HSE06-D3(BJ)": 0.0}, "dipole_e_Å": 0.05}, {"state": "the surface after the step", "is": "a minimum", "bonded_neighbours_Å": {"Ge46": "Ge37 2.49, Ge40 2.52, Ge39 2.52"}, "loewdin_charges_e": {"Ge46": -0.1, "mean of all atoms": 0.03}, "gap_eV": {"r²SCAN+rVV10": 0.0, "HSE06-D3(BJ)": 0.0}, "dipole_e_Å": -0.22}, {"state": "the leaving gas", "is": "a molecule of GeHCl₃", "lengths_Å": {"Ge72–H76": 1.51}, "stiff_vibrations_per_cm": [2197], "bonded_neighbours_Å": {"Ge72": "H76 1.51, Cl73 2.13, Cl75 2.13, Cl74 2.13", "H76": "Ge72 1.51"}, "loewdin_charges_e": {"Ge72": 0.97, "H76": -0.02, "mean of all atoms": 0.06}, "homo_lumo_gap_eV": {"r²SCAN+rVV10": 5.89, "HSE06-D3(BJ)": 6.88}}]}, "structures": {"about": "Positions in Å of the reacting groups and the atoms that hold them, with the vacuum along +z. The minima and saddles are r²SCAN+rVV10's. The slab is periodic in its plane, so two bonded atoms may be printed a cell apart.", "the path's start": "Ge37 1.97 8.10 14.06; Ge39 4.01 4.58 14.06; Ge40 6.04 8.10 14.06; Ge46 4.00 6.92 14.74; Ge72 4.02 6.92 17.18; Cl73 5.75 5.91 18.00; Cl74 4.03 8.90 18.04; Cl75 2.31 5.93 18.05; H76 4.43 6.89 20.49", "saddle 1": "Ge37 1.98 8.09 14.08; Ge39 4.01 4.59 14.08; Ge40 6.03 8.09 14.08; Ge46 4.00 6.92 14.80; Ge72 4.00 6.92 17.27; Cl73 5.87 5.85 17.84; Cl74 4.00 9.07 17.85; Cl75 2.14 5.85 17.84; H76 4.01 6.91 19.06", "saddle 2": "Ge37 2.11 8.02 14.12; Ge39 4.01 4.72 14.12; Ge40 5.92 8.02 14.12; Ge46 4.00 6.93 15.30; Ge72 4.00 6.92 18.38; Cl73 5.87 5.90 18.00; Cl74 3.96 9.05 17.98; Cl75 2.18 5.81 17.96; H76 3.98 6.92 19.90", "the path's end": "Ge37 2.14 8.00 14.10; Ge39 4.02 4.75 14.10; Ge40 5.89 8.00 14.10; Ge46 4.00 6.93 15.36; Ge72 3.98 6.92 19.37; Cl73 5.75 5.96 18.68; Cl74 3.94 8.93 18.66; Cl75 2.28 5.88 18.64; H76 3.96 6.92 20.89"}, "notes_on_the_results": {"doubts": ["In intermediate 2, saddle 2, the path's end and the surface after the step the total moment doesn't fit the number of electrons, since levels are partly filled over the k-points. That is no true spin state of one reacting site."]}, "run_times": ["relaxations with the learned potential PET-MAD and D3(BJ) (75 atoms): 39 s on 8 vCPUs (Intel Xeon).", "r²SCAN+rVV10 relaxation, with the learned potential PET-MAD choosing the steps, 9 runs (71 to 76 atoms): 50 to 1,237 s each on 16 vCPUs (AMD EPYC, Intel Xeon).", "r²SCAN+rVV10 single point, with a search for lower electronic states, 15 runs (71 to 76 atoms): 88 to 1,143 s each on 16 vCPUs (AMD EPYC, AMD EPYC 9755, Intel Xeon).", "search for the step's paths with the learned potential PET-MAD and D3(BJ) (76 atoms): 188 s on 16 vCPUs (AMD EPYC).", "starts for a second search with the learned potential PET-MAD and D3(BJ) (76 atoms): 77 s on 8 vCPUs (Intel Xeon).", "searches for saddles and their ends with a learned potential, and not DFT (76 atoms): 27 s on one shared H100.", "single points on a second search's paths with the learned potential PET-MAD and D3(BJ) (76 atoms): 39 s on 4 vCPUs (AMD EPYC).", "r²SCAN+rVV10 relaxation of a molecule in the DFT code, with the learned potential PET-MAD choosing the steps, 3 runs (1 to 5 atoms): 20 to 36 s each on 8 vCPUs (AMD EPYC, Intel Xeon).", "r²SCAN+rVV10 single point of a molecule in the DFT code, with a search for lower electronic states, 3 runs (1 to 5 atoms): 25 to 39 s each on 8 vCPUs (AMD EPYC, Intel Xeon).", "r²SCAN+rVV10 search for saddles and their ends in the DFT code, with the learned potential PET-MAD choosing the steps (76 atoms): 13,489 s on 16 vCPUs (AMD EPYC).", "search for the lowest product with the learned potential PET-MAD and D3(BJ) (76 atoms): 98 s on 16 vCPUs (AMD EPYC).", "first guesses at the step's saddles with the learned potential PET-MAD and D3(BJ) (76 atoms): 84 s on 16 vCPUs (AMD EPYC).", "relaxations with a learned potential, and not DFT (71 atoms): 4 s on one shared H100.", "checks of the proposed structures with the learned potential PET-MAD and D3(BJ) (76 atoms): 33 s on 8 vCPUs (Intel Xeon).", "rev-vdW-DF2 single point, with a search for lower electronic states, 2 runs (71 to 75 atoms): 207 to 212 s each on 16 vCPUs (Intel Xeon, Intel Xeon 6975P-C).", "RPBE single point, with a search for lower electronic states, 2 runs (71 to 75 atoms): 97 to 354 s each on 16 vCPUs (Intel Xeon).", "HSE06-D3(BJ) single point, with a search for lower electronic states, 2 runs (71 to 75 atoms): 20 to 22 s each on one H100.", "rev-vdW-DF2 single point of a molecule in the DFT code, with a search for lower electronic states, 2 runs (1 to 5 atoms): 11 to 17 s each on 8 vCPUs (AMD EPYC, Intel Xeon).", "RPBE single point of a molecule in the DFT code, with a search for lower electronic states, 2 runs (1 to 5 atoms): 8 to 12 s each on 8 vCPUs (AMD EPYC, Intel Xeon).", "HSE06-D3(BJ) single point of a molecule in the DFT code, with a search for lower electronic states, 2 runs (1 to 5 atoms): 8 to 29 s each on 8 vCPUs (AMD EPYC, Intel Xeon).", "rev-vdW-DF2 single points on 6 structures in the DFT code, with a search for lower electronic states (76 atoms): 1,543 s on 16 vCPUs (Intel Xeon).", "RPBE single points on 6 structures in the DFT code, with a search for lower electronic states (76 atoms): 685 s on 16 vCPUs (AMD EPYC).", "HSE06-D3(BJ) single points on 6 structures in the DFT code, with a search for lower electronic states (76 atoms): 125 s on one H100.", "r²SCAN+rVV10 force constants by finite differences in the DFT code, 7 runs (71 to 76 atoms): 558 to 4,401 s each on 16 vCPUs (AMD EPYC, Intel Xeon).", "r²SCAN+rVV10 force constants by finite differences in the DFT code, 2 runs (1 to 5 atoms): 29 to 116 s each on 8 vCPUs (AMD EPYC, Intel Xeon).", "search for open lines to the bond with the learned potential PET-MAD and D3(BJ) (76 atoms): 236 s on 16 vCPUs (AMD EPYC).", "r²SCAN+rVV10 search for a direct attack in the DFT code, with the learned potential PET-MAD choosing the steps, 5 runs (76 atoms): 761 to 3,110 s each on 16 vCPUs (AMD EPYC).", "single points of a molecule or a capped cluster in HSE06-D3(BJ), ωB97M-V, r²SCAN+rVV10, in a triple-zeta basis, in the DFT code, 6 runs (1 to 18 atoms): 4 to 120 s each on 8 vCPUs (AMD EPYC, AMD EPYC 9755, Intel Xeon).", "CCSD(T) of a molecule or a capped cluster in a triple-zeta basis, with MP2 in a quadruple-zeta one, in the DFT code, 3 runs (17 to 18 atoms): 188 to 261 s each on 32 vCPUs (AMD EPYC, Intel Xeon).", "CCSD(T) of a molecule or a capped cluster in a triple-zeta basis, with MP2 in a quadruple-zeta one, in the DFT code, 2 runs (1 to 5 atoms): 3 to 18 s each on 8 vCPUs (AMD EPYC, Intel Xeon).", "CCSD(T) of a molecule or a capped cluster in a triple-zeta basis, with MP2 in a quadruple-zeta one, in the DFT code (13 atoms): 182 s on 16 vCPUs (AMD EPYC 9755)."]}